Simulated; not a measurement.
{"formula": "Cm(NO3)(SO4)·3H2O", "space_group": "P2_1/m", "property": "electric field gradients and quadrupole couplings", "method": {"name": "r²SCAN+rVV10", "program": "dft", "known_error": "In our tests on 74 crystals, none a known magnet or with a U, 83 quadrupole couplings lay typically 10% from the measured ones, but small ones can be far off, and in four salts with nearly degenerate d orbitals Fe's Mössbauer splittings were mostly 1.6 to 3 times too large."}, "notes": ["The gradients are for atoms at rest. Vzz is the tensor's principal value of largest size. A coupling is the size of eQVzz/h, for the isotope's tabulated quadrupole moment Q (Stone, IAEA, INDC(NDS)-0833, 2021). A site's number counts its element's sites in the structure's order.", "Spin–orbit coupling is left out, which can move the gradients at and beside Cm. In our tests it moved some heavy elements' by next to nothing, and Bi's in Bi₂Se₃ by over half.", "The gradients are those of the magnetic state, whose order, uneven filling of the orbitals or slight distortion can give a site a gradient or an asymmetry that the structure's symmetry forbids. Where it makes a site's atoms differ, the largest is given. An NQR line leaves out the hyperfine field of that order, which would split it.", "Our tests had no ²H, and no ¹⁴N in a molecule. Where water or a CH₃, NH₃ or NH₄ group turns, a measured coupling is an average, and can be far smaller.", "The remaining notes are on the crystal's structure and ground state.", "Nearly all the compounds of Cm from which the hull is built are copies of like elements' compounds, so a missing competing phase is likelier than usual.", "The gap in r²SCAN+rVV10 is typically 20 to 30% too narrow, by our tests.", "With spin–orbit coupling a gap in r²SCAN+rVV10 is usually too narrow, so it needn't be nearer the real one than the gap without.", "r²SCAN+rVV10 can choose the wrong magnetic order, or give one to a crystal that really has none."], "caution": "Some of these results are doubtful; see the notes after them.", "values": {"sites": {"N": {"Vzz_1e21_V_per_m2": -0.61, "asymmetry": 0.29, "Vzz_axis": "at 84° to its shortest bond (to O)", "isotope": "14N", "quadrupole_coupling_size_MHz": 0.301, "highest_NQR_line_MHz": 0.248}, "H1": {"Vzz_1e21_V_per_m2": 3.85, "asymmetry": 0.13, "isotope": "2H", "quadrupole_coupling_size_MHz": 0.266, "highest_NQR_line_MHz": 0.208}, "H2": {"Vzz_1e21_V_per_m2": 3.81, "asymmetry": 0.14, "isotope": "2H", "quadrupole_coupling_size_MHz": 0.263, "highest_NQR_line_MHz": 0.207}, "H3": {"Vzz_1e21_V_per_m2": 3.69, "asymmetry": 0.12, "isotope": "2H", "quadrupole_coupling_size_MHz": 0.255, "highest_NQR_line_MHz": 0.199}, "Cm": {"Vzz_1e21_V_per_m2": null}, "S": {"Vzz_1e21_V_per_m2": 0.62, "asymmetry": 0.35, "isotope": "33S", "quadrupole_coupling_size_MHz": 1.04, "highest_NQR_line_MHz": 0.531}, "O1": {"Vzz_1e21_V_per_m2": 20.6, "asymmetry": 0.9, "isotope": "17O", "quadrupole_coupling_size_MHz": 12.8, "highest_NQR_line_MHz": 3.43}, "O2": {"Vzz_1e21_V_per_m2": 12.8, "asymmetry": 0.07, "isotope": "17O", "quadrupole_coupling_size_MHz": 7.95, "highest_NQR_line_MHz": 2.38}, "O3": {"Vzz_1e21_V_per_m2": -14.2, "asymmetry": 0.76, "isotope": "17O", "quadrupole_coupling_size_MHz": 8.79, "highest_NQR_line_MHz": 2.42}, "O4": {"Vzz_1e21_V_per_m2": 13.3, "asymmetry": 0.09, "isotope": "17O", "quadrupole_coupling_size_MHz": 8.23, "highest_NQR_line_MHz": 2.46}, "O5": {"Vzz_1e21_V_per_m2": -15.2, "asymmetry": 0.68, "isotope": "17O", "quadrupole_coupling_size_MHz": 9.38, "highest_NQR_line_MHz": 2.62}, "O6": {"Vzz_1e21_V_per_m2": 21.5, "asymmetry": 0.63, "isotope": "17O", "quadrupole_coupling_size_MHz": 13.3, "highest_NQR_line_MHz": 3.75}, "O7": {"Vzz_1e21_V_per_m2": 13.7, "asymmetry": 0.08, "isotope": "17O", "quadrupole_coupling_size_MHz": 8.48, "highest_NQR_line_MHz": 2.54}}}, "structure": {"cell": {"a": 6.078, "b": 6.947, "c": 8.866, "beta": 93.8}, "sites": [["N", "2e", 0.1775, 0.25, 0.023], ["H", "4f", 0.025, 0.0508, 0.2722], ["H", "4f", 0.102, 0.5847, 0.4054], ["H", "4f", 0.2773, 0.636, 0.0573], ["Cm", "2e", 0.3482, 0.25, 0.7117], ["S", "2e", 0.4999, 0.25, 0.3813], ["O", "2e", 0.079, 0.25, 0.1398], ["O", "2e", 0.2773, 0.25, 0.4416], ["O", "2e", 0.6814, 0.25, 0.8833], ["O", "2e", 0.6573, 0.25, 0.518], ["O", "4f", 0.0248, 0.0487, 0.6612], ["O", "4f", 0.2283, 0.0953, 0.9592], ["O", "4f", 0.4735, 0.578, 0.7127]], "relaxed_in": "r²SCAN+rVV10", "starting_structure": "a guess, made by putting other elements into another crystal's structure, with its cell estimated from like compounds, by learned potentials and a fit to DFT's volumes"}, "ground_state": {"method": "r²SCAN+rVV10", "program": "dft", "energy_above_hull_meV_per_atom": 0, "magnetic_order": "antiferromagnetic", "kind_of_order_is_decided_in_this_method": false}, "notes_on_the_results": {"notes": ["In 10²¹ V/m², Vzz comes out as +25.2 (asymmetry 0.34) at Cm. That isn't given as a value, since the f shell may be partly filled, and this calculation can't be relied on for which of its orbitals are filled.", "By Löwdin's projections, N's p orbital along the axis of Vzz holds 1.15 electrons, and the two across it 0.98 each on average. These counts move charge from anions to cations, so they compare only between sites with like neighbours, and to about 0.03 electron. In our tests an imbalance of under 0.2 electron followed the gradient poorly.", "Where the asymmetry is near 1, Vzz's sign and axis say little.", "The remaining notes are on the crystal's structure and ground state.", "The magnetic order is undecided, since the lowest states are too close to rank with confidence.", "The gap depends on the order: in r²SCAN+rVV10 and on the same k-points, another state, with a net moment of 7.0 μB per formula unit, has a gap that is 0.07 eV narrower."]}, "run_times": {"this_property": ["r²SCAN+rVV10 single point with electric field gradients (38 atoms, 120 k-points, spin-polarised): 2.7 min on 16 vCPUs (Intel Xeon).", "r²SCAN+rVV10 single point (38 atoms, 120 k-points, spin-polarised): 53 s on 16 vCPUs (AMD EPYC).", "Together these used 58 vCPU-minutes."]}}